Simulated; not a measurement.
{"formula": "Gd2CF2", "space_group": "P-3m1", "property": "orbital make-up of the electronic states", "method": {"name": "r²SCAN, with Löwdin's projections of the states", "program": "our DFT code", "known_error": "In our tests on 61 crystals, our DFT code and VASP agreed within 0.05 eV on a centre and 1 point on a share nine times in ten, but another choice of orbitals often changes a share by 10 to 60% of itself, and typically moves a centre by 0.1 eV, or by 0.3 for an early metal's d and 0.7 for a metal's p."}, "notes": ["Our DFT code projects the states on free atoms' orbitals, made orthogonal by Löwdin's method, and our own script averages over energy, so counts and shares are approximate.", "A shell's centre is the mean energy of the middle 80% of its filled states, over all its element's atoms, and its marks are the means around their 10% and 90% points. Its count includes its share of the bonds, so a formally empty shell has one too.", "What a shell has below the lowest energy that is counted, as in the 2s bands of N, O and F, is left out, so its count can be short.", "r²SCAN puts Gd's filled 4f states about 3 eV too high, and its empty ones too low.", "Energies are from the valence-band top, and states are counted down to −12 eV. A shell may have gaps between its marks, so its centre is a mean and needn't be a level. Weight in a distant band can pull a mark far out, and the centre too.", "The shares of the highest filled and the lowest empty state are means over any states that are degenerate with them. Those within 0.3 eV can differ, since a flatter band nearby can outweigh that state.", "The rest of the states lies in shells that aren't named, such as most elements' outer s, or in no orbital, as between the atoms. Most metals' empty p shells aren't projected on, so their neighbours' counts and shares take in part of that weight.", "The d shell of Gd is wide enough to take in part of the neighbours' states, so its weight in the filled states can be too high.", "These states are calculated without spin–orbit coupling, which would split Gd 4f.", "The remaining notes are on the crystal's structure and ground state.", "The gap in r²SCAN is typically 20 to 30% too narrow, by our tests.", "r²SCAN can choose the wrong magnetic order, or give one to a crystal that really has none."], "values": {"filled_shells": {"Gd 5d": {"electrons_per_atom": 1.5, "centre_eV": -2.83, "lower_mark_eV": -8.0, "upper_mark_eV": -0.2}, "Gd 4f": {"electrons_per_atom": 7.1, "centre_eV": -3.98, "lower_mark_eV": -4.0, "upper_mark_eV": -3.9}, "C 2p": {"electrons_per_atom": 3.4, "centre_eV": -0.55, "lower_mark_eV": -1.1, "upper_mark_eV": -0.1}, "F 2p": {"electrons_per_atom": 5.5, "centre_eV": -6.53, "lower_mark_eV": -7.3, "upper_mark_eV": -5.8}}, "shares_within_0.3_eV_of_the_valence_band_top_percent": {"C 2p": 59, "Gd 5d": 32, "Gd 4f": 4, "F 2p": 2, "the rest": 3}, "shares_within_0.3_eV_of_the_conduction_band_bottom_percent": {"Gd 5d": 88, "F 2p": 5, "Gd 4f": 4, "C 2p": 2, "the rest": 2}, "shares_of_the_highest_filled_state_percent": {"C 2p": 58, "Gd 5d": 31, "Gd 4f": 6, "F 2p": 4, "the rest": 2}, "shares_of_the_lowest_empty_state_percent": {"Gd 5d": 91, "F 2p": 5, "Gd 4f": 2, "the rest": 2}}, "structure": {"cell": {"a": 3.723, "c": 6.435}, "sites": [["Gd", "2d", "1/3", "2/3", 0.2146], ["C", "1a", 0, 0, 0], ["F", "2d", "1/3", "2/3", 0.6128]], "relaxed_in": "r²SCAN", "starting_structure": "a calculated one from the Materials Project"}, "ground_state": {"method": "r²SCAN", "program": "our DFT code", "energy_above_hull_meV_per_atom": 0, "magnetic_order": "antiferromagnetic"}, "run_times": {"this_property": ["Our DFT code, r²SCAN single point with density of states (10 atoms, 112 k-points, 1,215-point k-mesh for the density of states, spin-polarised): 27 s on 16 vCPUs (AMD EPYC)."]}}